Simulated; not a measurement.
{"formula": "Rb4PbO4", "space_group": "P-1", "property": "lattice thermal conductivity", "of": {"temperature_K": 300}, "method": {"name": "the phonons' Boltzmann equation with three-phonon, four-phonon and isotope scattering, and wave-like tunnelling between branches, on forces from r²SCAN", "program": "The DFT code, phono3py 4.13 and FourPhonon 1.3, with our own scripts for the force constants", "known_error": "In our test of r²SCAN near 300 K on 7 crystals with such strongly damped phonons, it was typically a factor of 1.4 from the measured value, and mostly too low."}, "notes": ["The crystal is taken as perfectly ordered, and any mixing of its elements on one kind of site, as in a solid solution, would usually lower the conductivity, and greatly if their masses differ widely.", "The conductivity is a mean over directions, for the perfect lattice as it is at 0 K, whether or not that survives to this temperature.", "The force constants were fitted to the forces in 142 randomly displaced supercells, with Born charges found by perturbation theory with r²SCAN.", "The strongest bonds set the cubic forces' share, which says little of a loosely held atom.", "The carriers' medians are weighted by the heat that each mode carries, and that of the free path needn't be the product of the other two. These medians follow whichever modes still carry the heat, so more scattering can raise them.", "Branches are counted from the lowest at each wavevector.", "The phonons' mesh has 405 wavevectors, and a listed mode's share of the heat is that of all its equivalent wavevectors together. The modes nearest Γ also stand for the longer waves that the mesh misses, so their shares, and those of the lowest frequencies, depend on the mesh. The four-phonon rates are sampled at random, so the lifetime and share of a mode that is scattered mostly that way can be far off.", "Tunnelling between branches is in the conductivity, and is left out of the shares of the heat and of the medians.", "An element's sites are numbered in the order in which the structure lists them.", "Wavevectors q are in the reciprocal axes of the conventional cell.", "The vibrations are calculated without spin–orbit coupling, which can shift them with such heavy atoms.", "The remaining notes are on the crystal's structure and ground state.", "The gap in r²SCAN is typically 20 to 30% too narrow, by our tests."], "caution": "Some of these results are doubtful; see the notes after them.", "values": {"conductivity_W_per_m_K": 0.82, "conductivity_by_axis_W_per_m_K": {"a": 0.92, "b": 0.76, "c": 0.78}, "principal_conductivities_W_per_m_K": [0.73, 0.76, 0.97], "isotopically_pure_conductivity_W_per_m_K": 0.82, "conductivity_in_100_nm_grains_W_per_m_K": 0.72, "conductivity_by_axis_within_one_100_nm_grain_W_per_m_K": {"a": 0.81, "b": 0.66, "c": 0.7}, "frequency_below_which_heat_is_carried_in_100_nm_grains_cm-1": {"50%": 29, "90%": 95}, "percent_of_heat_by_the_lowest_three_branches_in_100_nm_grains": 69, "lattice_thermal_diffusivity_mm2_per_s": 0.51, "isochoric_heat_capacity_MJ_per_m3_K": 1.61, "heat_carriers": {"median_free_path_nm": 12, "median_speed_km_per_s": 1.5, "median_lifetime_ps": 7.5, "percent_of_heat_capacity_that_carries_half_the_heat": 0.75}, "frequency_below_which_heat_is_carried_cm-1": {"50%": 26, "90%": 87}, "percent_of_heat_by_frequency_cm-1": {"0 to 20": 34, "20 to 40": 39, "40 to 60": 8, "60 to 80": 7, "80 to 100": 5, "100 to 120": 2, "120 to 140": 0, "140 to 160": 0, "160 to 180": 0, "over 180": 5}, "percent_of_heat_by_branch": {"1": 26, "2": 29, "3": 20, "4": 2, "5": 1, "6": 1, "7 to 54": 22}, "modes_that_carry_the_most_heat": [{"branch": 3, "at": "q = (1/9, 0, 0)", "equivalent_wavevectors": 2, "frequency_cm-1": 19, "speed_km_per_s": 3.3, "lifetime_ps": 18, "percent_of_heat": 2.9}, {"branch": 2, "at": "q = (1/9, 1/9, 0)", "equivalent_wavevectors": 2, "frequency_cm-1": 11, "speed_km_per_s": 1.7, "lifetime_ps": 62, "percent_of_heat": 2.6}, {"branch": 3, "at": "q = (0, 1/9, 0)", "equivalent_wavevectors": 2, "frequency_cm-1": 19, "speed_km_per_s": 3.0, "lifetime_ps": 18, "percent_of_heat": 2.4}, {"branch": 3, "at": "q = (0, 0, 1/5)", "equivalent_wavevectors": 2, "frequency_cm-1": 20, "speed_km_per_s": 2.9, "lifetime_ps": 14, "percent_of_heat": 2.1}, {"branch": 2, "at": "q = (0, 1/9, 0)", "equivalent_wavevectors": 2, "frequency_cm-1": 11, "speed_km_per_s": 1.8, "lifetime_ps": 41, "percent_of_heat": 1.9}, {"branch": 1, "at": "q = (1/9, 1/9, 0)", "equivalent_wavevectors": 2, "frequency_cm-1": 10, "speed_km_per_s": 1.6, "lifetime_ps": 41, "percent_of_heat": 1.6}, {"branch": 1, "at": "q = (0, 0, 1/5)", "equivalent_wavevectors": 2, "frequency_cm-1": 9, "speed_km_per_s": 1.7, "lifetime_ps": 31, "percent_of_heat": 1.6}, {"branch": 3, "at": "q = (1/9, 1/9, 1/5)", "equivalent_wavevectors": 2, "frequency_cm-1": 26, "speed_km_per_s": 3.1, "lifetime_ps": 8.8, "percent_of_heat": 1.4}], "heat_capacity_weighted_anharmonic_linewidth_percent_of_frequency": 7.5, "cubic_forces_at_classical_thermal_displacements_percent_of_harmonic": 25, "four_phonon_percent_of_heat_carrying_phonons_scattering": 15, "tunnelling_percent_of_conductivity": 33}, "structure": {"cell": {"a": 6.861, "b": 6.887, "c": 10.253, "alpha": 71.52, "beta": 78.94, "gamma": 66.95}, "sites": [["Rb", "2i", 0.2168, 0.4636, 0.1191], ["Rb", "2i", 0.2407, 0.2627, 0.5303], ["Rb", "2i", 0.2513, 0.9164, 0.3333], ["Rb", "2i", 0.2774, 0.0077, 0.9407], ["Pb", "2i", 0.2789, 0.6544, 0.7466], ["O", "2i", 0.0319, 0.8008, 0.8794], ["O", "2i", 0.121, 0.6645, 0.5893], ["O", "2i", 0.4648, 0.3413, 0.8545], ["O", "2i", 0.4707, 0.8457, 0.6899]], "relaxed_in": "r²SCAN", "starting_structure": "a calculated one from the Materials Cloud three-dimensional crystals database, as copied in the data set Massive Atomic Diversity"}, "ground_state": {"method": "r²SCAN", "program": "dft", "energy_above_hull_meV_per_atom": 0, "magnetic_order": "none"}, "notes_on_the_results": {"notes": ["The direction of the lowest principal value lies 23° from the normal to a and b.", "The conductivity would be 13% higher without four-phonon scattering, and unchanged in the relaxation-time approximation.", "Our own correction for the longest sound waves, which phono3py's mesh samples poorly, gives 10% of the conductivity.", "The grains' walls are taken to scatter every phonon. The conductivity in grains includes 0.27 W/(m K) of tunnelling, which was calculated again with the walls' scattering added to the modes' widths. The values by axis within one grain include tunnelling.", "Tunnelling isn't calculated again for the mean values without four-phonon scattering and with one isotope of each element, but is held at 0.27 W/(m K).", "By the fitted force constants, the lowest optical mode at Γ is 40 cm⁻¹, with 82% of its kinetic energy on Rb (45% on Rb3 and 31% on Rb2) and 12% on O; and the lowest mode of the waves that double the cell, at q = (0, 0, 1/2), is 22 cm⁻¹, moving the atoms mostly along b, with 61% of its kinetic energy on Rb (24% on Rb1 and 21% on Rb4), 28% on Pb and 10% on O. Under 40 cm⁻¹ the fit can be off by tens of cm⁻¹, and can hide a weak instability. A mode can be low because its atoms are heavy, so these shares needn't show which atom is held most loosely.", "At 300 K its phonons are strongly damped. Heat then also shifts their frequencies, which is left out, and can change the value by a third or more.", "A separate calculation of its harmonic spectrum, by frozen waves, found no imaginary mode at its own wavevectors."]}, "run_times": {"this_property": ["Drawing of randomly displaced supercells: 2 s on 4 vCPUs (AMD EPYC).", "r²SCAN single point, 142 runs: from 4 s (54 atoms, 4 k-points) to 50 s (90 atoms, 6 k-points) on 16 vCPUs, summing to 30 min.", "r²SCAN single point, 4 runs (54 atoms, 2 k-points): 10 to 12 s each on 4 vCPUs (AMD EPYC), summing to 43 s.", "r²SCAN DFPT permittivity and Born charges with their ground state (18 atoms, 40 k-points, further k-points of its own for the field's response): 38 s on 16 vCPUs (AMD EPYC).", "phono3py and FourPhonon, phonon Boltzmann transport with three-phonon scattering and randomly sampled four-phonon processes, after a fit of force constants to given forces (18 atoms, 405 three-phonon q-points): 10 min on 16 vCPUs (AMD EPYC).", "Together these used 11 vCPU-hours."]}}